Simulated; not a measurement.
{"formula": "CuPd2Br6", "space_group": "C2/c", "property": "relaxed structure and formation energy", "method": {"name": "r²SCAN+U+rVV10 (U = 3 eV on Cu)", "program": "dft", "known_error": "On oxides, oxysalts and halides of mono- and divalent Cu in our tests, each left out of the fit of its elements' energies, it missed measured formation enthalpies by 0.02 eV per atom on average. Its competing phases and elements may have used any of our builds. Put on one zero, their energies agreed within 0.13 meV per atom in nine of ten, but about one magnetic run in fifty ended in another state."}, "notes": ["The hull is built from a list of measured and predicted phases of these elements, in the same method. Most of those were relaxed by a learned potential and then loosely by DFT, which in a few left the potential's cell as it was.", "The energies of the metals with a U, and of O₂, F₂ and Cl₂, each have a shift that is fitted to measured formation enthalpies.", "A label such as Br1 counts that element's sites, in the structure's order.", "Our list of phases has no other structure of this formula, so none was compared.", "Its gap is called direct or indirect in the zone of the magnetic cell, which is twice as large as the crystal's primitive cell and folds its bands.", "In our tests on five chlorides and bromides, the gap in r²SCAN with a U was up to 1.5 eV too narrow.", "r²SCAN+U+rVV10 can choose the wrong magnetic order, or give one to a crystal that really has none.", "Where Cu is beyond divalent, the gap and the moments can be false: r²SCAN with a U gave both to LaCuO₃, whose films are paramagnetic metals (Wang et al., arXiv:2504.07369, 2025)."], "caution": "Some of these results are doubtful; see the notes after them.", "values": {"formation_energy_eV_per_atom": -0.363, "energy_above_hull_meV_per_atom": 55, "band_gap_eV": 0.31, "gap_is_direct": false, "least_direct_gap_eV": 0.33, "density_g_per_cm3": 5.35, "volume_Å3_per_atom": 26.06, "magnetic_order": "antiferromagnetic", "kind_of_order_is_decided_in_this_method": true, "net_moment_μB_per_formula_unit": 0.0, "dimensions_of_bonding": 3, "is_polar": false, "nearest_neighbours_Å": {"Cu–Br": 2.42, "Pd–Br": 2.44}, "neighbours": {"Cu": "4 Br (2 at 2.42 and 2 at 2.43 Å) [CuBr₄, with angles of 90, 92, 106 and 147°]", "Pd": "6 Br (4 at 2.44 to 2.46 and 2 at 3.32 to 3.48 Å) [PdBr₄ square, angles 86 to 93°]", "Br1": "2 Pd at 2.45 and 2.46 Å (94° apart)", "Br2": "1 Cu at 2.42 Å and 2 Pd at 2.45 and 3.48 Å", "Br3": "1 Cu at 2.43 Å and 2 Pd at 2.44 and 3.32 Å"}, "shortest_distances_of_other_pairs_Å": {"Pd–Pd": 3.58, "Cu–Pd": 3.76}, "lowest_mixture_of_other_formulas": [{"formula": "PdBr2", "space_group": "P2_1/c", "share_of_atoms": 0.667, "formation_energy_eV_per_atom": -0.4, "structure_is_by_analogy": true}, {"formula": "CuBr2", "space_group": "C2/m", "share_of_atoms": 0.333, "formation_energy_eV_per_atom": -0.451, "structure_is_from": "the Materials Project"}], "energy_above_that_mixture_meV_per_atom": 55}, "structure": {"cell": {"a": 7.784, "b": 11.275, "c": 10.781, "beta": 97.43}, "sites": [["Cu", "4e", 0, 0.0401, 0.25], ["Pd", "8f", 0.0938, 0.387, 0.1043], ["Br", "8f", 0.0951, 0.3963, 0.5964], ["Br", "8f", 0.0967, 0.1695, 0.0938], ["Br", "8f", 0.2067, 0.1095, 0.7021]], "relaxed_in": "r²SCAN+U+rVV10 (U = 3 eV on Cu)", "before_relaxation": {"source": "a calculated one from the Alexandria database", "space_group": "C2/c", "cell": {"a": 8.39, "b": 12.003, "c": 11.607, "beta": 100.68}, "sites": [["Cu", "4e", 0, 0.0843, 0.25], ["Pd", "8f", 0.1082, 0.4125, 0.1153], ["Br", "8f", 0.0897, 0.3861, 0.5688], ["Br", "8f", 0.1389, 0.2099, 0.1366], ["Br", "8f", 0.1892, 0.058, 0.7048]]}}, "notes_on_the_results": {"notes": ["DFT reaches this structure both by itself and after a learned potential has taken the relaxation's first steps. No distortion of lower symmetry was looked for, except any that an order of spins or orbitals brings, so the crystal may be unstable against one.", "The crystal's relaxation moved far from the starting structure.", "Through its 4 Br, Cu shares corners with 8 Pd. Through its 6 Br, Pd shares edges with 3 Pd, and corners with 4 Cu.", "The formation energy is relative to Cu's fitted energy, fcc Pd (ferromagnetic in r²SCAN+rVV10, unlike the real metal; the moments lower that metal by about 10 meV per Pd atom) and solid Br₂.", "Occupations of the d shells' natural orbitals, out of 1 for each spin, with U = 3 eV on Cu: Cu, majority 1.00 × 2, 0.99 × 3 and minority 1.00 × 2, 0.99 × 2, 0.69.", "The electrons with a U may settle in several states, and this is the lowest that a search found in this cell."]}, "run_times": {"relaxation_and_ground_state": ["The learned potential PET-MAD, first guess at the structure, which DFT may not use (18 atoms): 18 s on 4 vCPUs (AMD EPYC).", "r²SCAN+U+rVV10 single point, 25 runs: from 7 s (18 atoms, 45 k-points, light settings) to 2.8 min (36 atoms, 120 k-points, spin-polarised) on 16 vCPUs (Intel Xeon), summing to 13 min.", "r²SCAN+U+rVV10 search for the lowest filling of the orbitals, 2 runs (18 atoms, 9 k-points, spin-polarised, light settings): 3.4 to 4.7 min each on 4 vCPUs (Intel Xeon).", "r²SCAN+U+rVV10 search for the lowest filling of the orbitals (36 atoms, 4 k-points, spin-polarised, light settings): 28 s on 16 vCPUs (Intel Xeon).", "r²SCAN+U+rVV10 relaxation, 4 runs (18 atoms, spin-polarised): from 14 s (24 k-points, 2 steps) to 37 s (45 k-points, 7 steps) on 16 vCPUs (Intel Xeon), summing to 1.7 min.", "r²SCAN+U+rVV10 single point with band energies, 2 runs (36 atoms, 120 k-points, spin-polarised): 4.7 min (bands at 84 k-points) and 6.3 min (bands at 114 k-points) on 16 vCPUs (Intel Xeon).", "Together these used 7.5 vCPU-hours."]}}